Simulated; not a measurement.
{"formula": "Ca2Pt3CuAs4", "space_group": "P-4m2", "property": "optical response and colour of a metal", "method": {"name": "r²SCAN", "program": "dft", "known_error": "In our tests on 21 metals, its reflectance near 633 nm missed the measured one by 4 percentage points in the median, but by 19 to 28 in copper, TiN and AuAl₂, and in an earlier test by 38 in VN."}, "notes": ["The spectrum is that of independent particles, without local fields or spin–orbit coupling. The free electrons' damping isn't calculated, but taken as 0.1 eV. The transitions between bands are smeared by 0.1 eV, and their lifetimes, which would smooth peaks and dips, are left out.", "A reflectance is a flat surface's at normal incidence, and the colour is that of its mirror reflection in daylight. They and ε are means over polarisations. The film is free-standing and has that mean ε, and the sunlight is AM1.5G. The sphere is far smaller than the wavelength, and a value for a range is a mean over photon energy. The dip is the lowest clear local minimum from 390 to 750 nm, and its place is only rough.", "The lowest plasmon is taken as the first energy at which ε₁ rises through zero with an ε₂ under 2, or under 5 if that zero is sharp. The strongest peak of energy loss can lie far higher. Over 8 eV ε₁ often grazes zero, so the plasmon can be many eV wide, and another zero could have counted. Its energy hasn't been tested against measurement."], "values": {"unscreened_plasma_energy_of_free_electrons_eV": 4.2, "least_unscreened_plasma_energy_over_polarisations_eV": 3.29, "polarisation_of_plasmon_and_onset": "across c", "lowest_plasmon_eV": 15.97, "interband_onset_eV": null, "reflectance_percent": {"450 nm": 33, "550 nm": 40, "633 nm": 55, "650 nm": 58}, "permittivity_at_633_nm": {"ε1": -4.8, "ε2": 8.5}, "dip_in_reflectance": {"wavelength_nm": 490, "reflectance_percent": 32}, "interband_ε2": {"0.5 eV": 36, "0.75 eV": 41, "1 eV": 39, "1.25 eV": 28, "1.5 eV": 21, "2 eV": 8.1, "3 eV": 8.7, "5 eV": 7.2}, "plasmonic_quality_−ε1/ε2_at_633_nm": 0.57, "colour_CIELAB": {"L*": 71, "a*": 10, "b*": 12, "C*": 15}, "sunlight_absorbed_by_an_opaque_piece_percent": 43, "daylight_through_a_10_nm_film_percent": 48, "width_of_hyperbolic_range_eV": 0.0, "absorption_of_a_small_sphere_in_water_um2_per_um3": {"400 to 700 nm": 24, "700 to 1350 nm": 5.7}, "mean_interband_ε2_from_800_to_2500_nm": 33}, "structure": {"cell": {"a": 4.312, "c": 10.18}, "sites": [["Ca", "2g", 0, 0.5, 0.2437], ["Pt", "1a", 0, 0, 0], ["Pt", "2g", 0, 0.5, 0.6261], ["Cu", "1b", 0.5, 0.5, 0], ["As", "1c", 0.5, 0.5, 0.5], ["As", "1d", 0, 0, 0.5], ["As", "2g", 0, 0.5, 0.8667]], "relaxed_in": "r²SCAN", "starting_structure": "a calculated one from the Alexandria database"}, "ground_state": {"method": "r²SCAN", "program": "dft", "energy_above_hull_meV_per_atom": 119, "magnetic_order": "none"}, "notes_on_the_results": {"notes": ["The free electrons' plasma energy is 4.20 eV (4.6 across c and 3.3 along c). The plasmon is given for light polarised across c, where the crystal conducts best. That polarisation's ε₁ first rises through zero at 2.30 eV, but with an ε₂ of 7.2 that is too damped to count as a plasmon. The lowest zero that is sharp, or has little loss, is the plasmon at 15.97 eV.", "Up to 8 eV, the mean ε₂ of the transitions between bands has a local peak of 10 at 3.3 eV. For light polarised across c, the ε₂ of the transitions between bands is already over 1 at 0.3 eV, the lowest energy that is looked at, so no onset is given. A clear window, in which it stays under 1 just above the plasmon, is looked for only where the plasmon lies under 5 eV.", "At 633 nm, depending on the polarisation, it reflects 56% across c and 52% along c, a contrast of 4 points.", "Between 0.5 and 5 eV, a small sphere of it in water absorbs with its most prominent peak at 2.28 eV, where its cross-section for each volume is 29 μm² per μm³ and ε is −1.8 + 7.5i for the polarisation that absorbs most. By 5 eV that cross-section has risen further, to 48. The sphere's plasmon needs ε₁ near −3.5 and a small ε₂.", "From 7.22 eV to 7.84 eV, ε₁ is negative for one polarisation and positive for another, and that is the widest of several such stretches. But to count as hyperbolic it has to be larger in size than ε₂ in both, and no such range is 0.05 eV wide. Within that stretch it comes nearest at 7.52 eV, where ε is −1.9 + 6.7i across c and 1.1 + 6.0i along c."]}, "run_times": {"this_property": ["r²SCAN single point with independent-particle optics (10 atoms, 294 k-points, 147-point k-mesh for the optics, 159 bands, k·p interpolation between the k-points): 1.9 min on 4 vCPUs (Intel Xeon)."]}}